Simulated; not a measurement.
{"formula": "Ca2YMg", "space_group": "P4mm", "property": "magnetic ground state among collinear orders", "method": {"name": "r²SCAN", "program": "dft", "known_error": "On metals with no moment on V to Ni or in an f shell in our tests, it told rightly whether a magnet has a net moment or is an antiferromagnet in 4 of 7, gave moments to 7 of 18 that have no magnetic order, and made weak magnets' moments several times too large. Its competing phases and elements may have used any of our builds. Put on one zero, their energies agreed within 0.13 meV per atom in nine of ten, but about one magnetic run in fifty ended in another state."}, "notes": ["The moments are spins alone, and a site's is that within a sphere whose radius is about 0.4 of its atom's shortest bond.", "A label such as Ca1 counts that element's sites, in the structure's order.", "r²SCAN can give a metal moments that are too large, or that the real one lacks, and can choose the wrong order."], "caution": "Some of these results are doubtful; see the notes after them.", "structure": {"cell": {"a": 3.837, "c": 9.491}, "sites": [["Ca", "1a", 0, 0, 0], ["Ca", "1b", 0.5, 0.5, 0.3095], ["Y", "1a", 0, 0, 0.5848], ["Mg", "1b", 0.5, 0.5, 0.7812]], "relaxed_in": "r²SCAN", "starting_structure": "a calculated one from the Alexandria database"}, "values": {"magnetic_order": "antiferromagnetic", "kind_of_order_is_decided_in_this_method": true, "net_moment_μB_per_formula_unit": 0.0, "site_moments_μB": {"Ca1": [0.04, -0.04], "Ca2": [0.17, -0.17, 0.0], "Y": [0.27, -0.27]}, "list_of_orders": [{"order": "the ground state's order (spins opposed in 1/4 of the Y–Y pairs at 3.81 Å and none at 9.61 Å)", "energy_meV_per_magnetic_atom": -0.4}, {"order": "parallel spins", "energy_meV_per_magnetic_atom": 0}, {"order": "spins opposed in none of the Y–Y pairs at 3.81 Å and all at 9.61 Å", "energy_meV_per_magnetic_atom": 10.4}, {"order": "spins opposed in half of the Y–Y pairs at 3.81 Å and all at 9.61 Å", "energy_meV_per_magnetic_atom": 25}]}, "ground_state": {"method": "r²SCAN", "program": "dft", "energy_above_hull_meV_per_atom": 54}, "notes_on_the_results": {"notes": ["By their coarse meshes of k-points, the list's energies can be several meV off.", "Spins are opposed in 1/4 of the Y–Y pairs at 3.84 Å and in half at 5.43 Å. The spins form (100) layers 3.8 Å apart, two up and two down.", "This is the lowest state found from eight collinear starts. The list's distances and energies, per Y, are from rougher runs with fewer k-points, on the structure relaxed from parallel spins. With the two compared states relaxed and with the full k-points, this state lies 5.2 meV per Y below parallel spins. The list leaves out further states, from +26 up.", "In its magnetic order, a distortion shifts atoms by up to 0.02 Å, which is averaged out in the structure that is given."]}}